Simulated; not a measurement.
{"formula": "Y5Ag4Au", "space_group": "P4/mmm", "property": "Mössbauer parameters", "of": {"nucleus": "197Au"}, "method": {"name": "r²SCAN", "program": "dft", "known_error": "Those of linear gold(I) were 11 to 38% too small, and those of square-planar gold(III) up to 1.9 mm/s off, most of all where the measured one is near zero."}, "notes": ["Spin–orbit coupling is left out, which can move the gradients at and beside Au. In our tests it moved some heavy elements' by next to nothing, and Bi's in Bi₂Se₃ by over half.", "The line was fitted to shifts from −1.47 to +2.45 mm/s, so one outside that range may be further off."], "values": {"sites": {"Au": {"isomer_shift_mm_per_s": null, "quadrupole_splitting_mm_per_s": -0.44, "Vzz_1e21_V_per_m2": -4.17, "asymmetry": 0, "Vzz_axis": "along c"}}}, "structure": {"cell": {"a": 3.622, "c": 18.049}, "sites": [["Y", "1a", 0, 0, 0], ["Y", "2g", 0, 0, 0.2013], ["Y", "2g", 0, 0, 0.403], ["Ag", "2h", 0.5, 0.5, 0.1003], ["Ag", "2h", 0.5, 0.5, 0.3006], ["Au", "1d", 0.5, 0.5, 0.5]], "relaxed_in": "r²SCAN", "starting_structure": "a calculated one from the Open Quantum Materials Database"}, "ground_state": {"method": "r²SCAN", "program": "dft", "energy_above_hull_meV_per_atom": 4, "magnetic_order": "none"}, "notes_on_the_results": {"notes": ["The parameters are for atoms at rest. Velocities are for the γ ray of 77.3 keV. The splitting has the sign of eQVzz, for the ground level's tabulated quadrupole moment Q of +547 mb (Stone, IAEA, INDC(NDS)-0833, 2021).", "At Au the isomer shift comes out as +6.11 mm/s.", "By Löwdin's projections in the DFT code, Au's d orbitals hold 9.59 electrons, and dxy + dx²−y² − (dxz + dyz)/2 − dz² is 0.00, with z along the axis of Vzz. These counts move charge from anions to cations, so they compare only between sites with like neighbours, and to about 0.03 electron. A positive imbalance makes Vzz more positive, but uneven p orbitals, which aren't counted, often outweigh it.", "The isomer shift is against a source in Pt, from the density at the nucleus by a straight line that is fitted to the measured shifts of 12 sites. It misses those by nearly a fifth of their range, so the shift isn't given as a value."]}, "run_times": {"this_property": ["r²SCAN single point with electric field gradients (10 atoms, 1,734 k-points): 95 s on 4 vCPUs (Intel Xeon).", "r²SCAN single point with electric field gradients on a coarser k-mesh as a check (10 atoms, 784 k-points): 84 s on 4 vCPUs (Intel Xeon).", "r²SCAN single point (10 atoms, 392 k-points): 30 s on 4 vCPUs (AMD EPYC).", "Together these used 14 vCPU-minutes."]}}